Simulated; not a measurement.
{"formula": "MgGa2TiO6", "space_group": "R3", "property": "Seebeck coefficient against doping and temperature", "of": {"carriers": "holes"}, "method": {"name": "Boltzmann equation at a constant relaxation time, on r²SCAN's bands with spin–orbit coupling", "program": "The DFT code and BoltzTraP2 26.3.1", "known_error": "In our only tests with gaps over 1 eV in r²SCAN, on three oxides and TiCoSb, whose gaps reach 2.2 eV, it fell short of all 14 measured coefficients, typically by a third."}, "notes": ["BoltzTraP2 interpolated the bands from 255 k-points that symmetry leaves distinct, and misses further points near the edges by about 1 meV.", "Each mass is that of one parabolic band with as many holes and the same conductivity or Seebeck coefficient.", "The values without an axis are for grains of all orientations side by side.", "While one sign of carrier conducts, the coefficient depends on how the relaxation time changes with energy, and not on its length. The second set of values has scattering in proportion to the density of states, which in doped crystals missed measurements by more, nearly always falling short, and sometimes had the wrong sign.", "Doping only moves the Fermi level in the static crystal's bands, which is crude at 10²¹ per cm³. Phonon drag and polarons are left out, and whether the crystal can be so doped or so heated isn't calculated.", "The remaining notes are on the crystal's structure and ground state.", "In a wide-gap oxide of Ti, V, Nb, Ta, Mo or W, the gap in r²SCAN is typically 0 to 15% below the measured edge of absorption, by our tests."], "caution": "Some of these results are doubtful; see the notes after them.", "values": {"net_doping_per_cm3": [1e+18, 1e+19, 1e+20, 1e+21], "seebeck_coefficient_microvolt_per_K": {"300 K": [733, 535, 345, 190], "600 K": [853, 655, 457, 265], "900 K": [891, 693, 494, 297]}, "seebeck_coefficient_with_scattering_by_density_of_states_microvolt_per_K": {"300 K": [589, 392, 204, 76], "600 K": [744, 546, 350, 174], "900 K": [822, 624, 426, 237]}, "seebeck_coefficient_by_axis_microvolt_per_K": {"a": {"300 K": [729, 531, 341, 187], "600 K": [850, 652, 454, 262], "900 K": [885, 687, 489, 291]}, "c": {"300 K": [751, 553, 362, 203], "600 K": [866, 668, 470, 277], "900 K": [911, 713, 515, 318]}}, "conductivity_over_relaxation_time_1e18_per_ohm_m_s": {"300 K": [0.0077, 0.077, 0.75, 6.6], "600 K": [0.0058, 0.058, 0.58, 5.5], "900 K": [0.0047, 0.047, 0.46, 4.5]}, "conductivity_over_relaxation_time_by_axis_1e18_per_ohm_m_s": {"a": {"300 K": [0.0094, 0.094, 0.91, 8.0], "600 K": [0.0069, 0.069, 0.69, 6.6], "900 K": [0.0054, 0.054, 0.54, 5.3]}, "c": {"300 K": [0.0042, 0.042, 0.41, 3.9], "600 K": [0.0035, 0.035, 0.35, 3.4], "900 K": [0.0031, 0.031, 0.31, 3.0]}}, "fermi_level_below_the_valence_band_top_eV": {"300 K": [-0.14, -0.08, -0.02, 0.05], "600 K": [-0.37, -0.25, -0.13, 0.0], "900 K": [-0.62, -0.44, -0.26, -0.08]}, "conductivity_mass_in_electron_masses": {"300 K": [3.7, 3.7, 3.8, 4.3], "600 K": [4.9, 4.9, 4.9, 5.1], "900 K": [6.1, 6.1, 6.1, 6.2]}, "seebeck_mass_in_electron_masses": {"300 K": [6.4, 6.4, 6.7, 8.8], "600 K": [8.1, 8.1, 8.1, 8.3], "900 K": [7.2, 7.2, 7.2, 7.1]}, "highest_power_factor_over_relaxation_time_1e10_W_per_m_K2_s": {"300 K": 24, "600 K": 39, "900 K": 40}, "doping_at_that_power_factor_per_cm3": {"300 K": 1e+21, "600 K": 1e+21, "900 K": 1e+21}, "seebeck_coefficient_at_that_power_factor_microvolt_per_K": {"300 K": 190, "600 K": 265, "900 K": 297}, "gap_of_these_bands_eV": 3.78}, "structure": {"cell": {"a": 5.025, "c": 13.615}, "sites": [["Mg", "3a", 0, 0, 0], ["Ga", "3a", 0, 0, 0.2144], ["Ga", "3a", 0, 0, 0.7078], ["Ti", "3a", 0, 0, 0.5004], ["O", "9b", 0.002, 0.315, 0.1079], ["O", "9b", 0.0445, 0.6803, 0.2713]], "relaxed_in": "r²SCAN", "starting_structure": "a calculated one from the Alexandria database"}, "ground_state": {"method": "r²SCAN", "program": "dft", "energy_above_hull_meV_per_atom": 55, "magnetic_order": "none"}, "notes_on_the_results": {"notes": ["The bands have a gap of 3.78 eV, against a gap of 3.79 eV without spin–orbit coupling.", "Within 0.3 eV of their top, the valence bands have maxima at a point near k = (0, 0, 0.66) (2 valleys, in one spin–orbit branch), at a point near k = (0, 0, 0.62) (2 valleys, in one spin–orbit branch, 0.02 eV lower), at Γ (one valley, 0.06 eV lower), at the zone-boundary point k = (0, 0, 1.5) (one valley, in one spin–orbit branch, 0.10 eV lower) and further off at other points. Here k is in the reciprocal axes of the conventional cell. Valleys with a barrier of under 15 meV between them count as one. Where the coupling parts the spins, a valley that is named for a point may lie beside it.", "The highest power factor is sought among the dopings of 10¹⁷ to 10²¹ per cm³ that give the coefficient the carriers' own sign, and leave the Fermi level within 0.5 eV of the gap. At 300, 600 and 900 K it is still rising at one of those limits."]}, "run_times": {"this_property": ["r²SCAN+SOC single point with band energies, 2 runs (10 atoms, 98 k-points): 6 s (bands at 74 k-points) and 26 s (bands at 221 k-points) on 16 vCPUs.", "BoltzTraP2, band interpolation and Boltzmann transport (10 atoms, 22 bands, 255 irreducible k-points): 8 s on 4 vCPUs (AMD EPYC).", "BoltzTraP2, band interpolation and search for valleys (10 atoms, 22 bands, 255 irreducible k-points): 3 s on 4 vCPUs (AMD EPYC).", "Together these used 9.3 vCPU-minutes."]}}